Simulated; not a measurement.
{"formula": "Cs2LiMo3F12", "space_group": "R-3m", "property": "magnetic ground state among collinear orders", "method": {"name": "r²SCAN+U (U = 2.7 eV on Mo)", "program": "dft", "known_error": "On oxides and halides with a U in our tests, it told rightly whether a magnet has a net moment or is an antiferromagnet in 158 of 184, missed measured ordered moments by 0.3 μB on average, and gave an order to 10 of 11 that really have none. Its competing phases and elements may have used any of our builds. Put on one zero, their energies agreed within 0.13 meV per atom in nine of ten, but about one magnetic run in fifty ended in another state."}, "notes": ["The moments are spins alone, and a site's is that within a sphere whose radius is about 0.4 of its atom's shortest bond. That holds only a third to three quarters of a 4d or 5d ion's spin.", "A label such as F1 counts that element's sites, in the structure's order.", "The gap in r²SCAN+U may be too narrow, but a U on Mo or W can also open a gap in a crystal that is really a metal."], "caution": "Some of these results are doubtful; see the notes after them.", "values": {"magnetic_order": "ferromagnetic", "kind_of_order_is_decided_in_this_method": false, "net_moment_μB_per_formula_unit": 9.0, "magnetisation_T": 0.34, "site_moments_μB": {"Mo": 1.68, "F1": 0.05, "F2": 0.04}, "list_of_orders": [{"order": "parallel spins", "energy_meV_per_magnetic_atom": 0}, {"order": "spins opposed in none of the Mo–Mo pairs at 3.80 Å, all at 6.55 Å and none at 6.58 Å", "energy_meV_per_magnetic_atom": 0.0}, {"order": "spins opposed in 2/3 of the Mo–Mo pairs at 3.80 Å, 1/3 at 6.55 Å and 2/3 at 6.58 Å", "energy_meV_per_magnetic_atom": 1.3}, {"order": "spins opposed in 2/3 of the Mo–Mo pairs at 3.80 Å, 2/3 at 6.55 Å and 2/3 at 6.58 Å", "energy_meV_per_magnetic_atom": 1.4}]}, "structure": {"cell": {"a": 7.594, "c": 18.518}, "sites": [["Cs", "6c", 0, 0, 0.3604], ["Li", "3a", 0, 0, 0], ["Mo", "9d", 0.5, 0, 0.5], ["F", "18h", 0.1293, 0.8707, 0.939], ["F", "18h", 0.1337, 0.8663, 0.1957]], "relaxed_in": "r²SCAN+U (U = 2.7 eV on Mo)", "starting_structure": "a calculated one from the Alexandria database"}, "ground_state": {"method": "r²SCAN+U", "program": "dft", "energy_above_hull_meV_per_atom": 10}, "notes_on_the_results": {"notes": ["By their coarse meshes of k-points, the list's energies can be several meV off.", "The magnetic order is undecided, since the lowest states are too close to rank with confidence. One of them has opposed spins and no net moment, and the values are for another.", "This is the lowest state found from seven collinear starts. The list's distances and energies, per Mo, are from rougher runs with fewer k-points, on the structure relaxed from parallel spins. With the full k-points, and relaxed only where that promised a gain, the best other state lies within 0.1 meV per Mo of it. In the rougher runs, an opposed order at +1.4 meV per Mo has a gap in r²SCAN+U that is 0.19 eV wider than parallel spins'. The list leaves out further states, from +1.4 up."]}}